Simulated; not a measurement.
{"formula": "Re", "space_group": "P6_3/mmc", "property": "relaxed structure and ground state", "method": {"name": "rVV10", "program": "VASP 6.6.1", "in_general": "The crystal is relaxed with density functional theory in VASP, a plane-wave PAW code, using rVV10, a nonlocal van der Waals functional, with spin. DFT starts from a learned potential's guess (PET-MAD or PET-OMat) where that lies near the starting structure, and from the starting structure too where the guess goes far. A few collinear magnetic orders are tried wherever a moment survives, and the relaxation keeps the starting symmetry unless such an order lowers it. All this is at 0 K, for perfectly ordered crystals, without zero-point energy, spin–orbit coupling or a Hubbard U. VASP gives the energies, forces and stresses, and our own optimiser moves the atoms and the cell, with the stress corrected for the finite cutoff."}, "structure": {"cell": {"a": 2.799, "c": 4.526}, "sites": [["Re", "2c", "1/3", "2/3", 0.25]], "relaxed_in": "rVV10", "starting_structure": "a measured one from the Crystallography Open Database", "before_relaxation": {"space_group": "P6_3/mmc", "cell": {"a": 2.761, "c": 4.458}, "sites": [["Re", "2c", "1/3", "2/3", 0.25]]}}, "values": {"volume_Å3_per_atom": 15.36, "density_g_per_cm3": 20.13, "formation_energy_eV_per_atom": 0.0, "band_gap_eV": 0.0, "magnetic_order": "none"}, "measured": ["Measured at an unlisted temperature: a = 2.761 Å and c = 4.458 Å (Wyckoff, Crystal Structures, volume 1, 1963; COD 9008512). The relaxed volume is 4.3% larger."], "notes_on_the_results": {"notes": ["Relaxed Re: space group P6_3/mmc, 2 atoms in the primitive cell, 15.36 Å³ per atom, 20.13 g/cm³", "Neighbours: Re has 12 Re (6 at 2.78 and 6 at 2.80 Å) [anticuboctahedron].", "Formation energy: 0.000 eV per atom, from hcp Re (space group P6_3/mmc).", "Magnetism: no moments. No lower state came from starting with parallel or opposed spins.", "Band gap (rVV10): none, so it is a metal. The density of states at the Fermi level, averaged over about 0.1 eV, is 0.84 per eV per atom."]}, "run_times": {"this_calculation": ["VASP, rVV10 single point, 6 runs (light settings): from 15 s (2 atoms, 196 k-points, spin-polarised) to 81 s (4 atoms, 882 k-points, spin-polarised) on 16 vCPUs, summing to 3.4 min.", "The learned potential PET-OMat, finite-difference Hessian to precondition DFT's relaxation, 2 runs (2 atoms): 9 to 12 s each on 4 vCPUs (AMD EPYC).", "VASP, rVV10 relaxation, 2 runs (2 atoms): 43 s (1,764 k-points, 3 steps) and 2.0 min (4,332 k-points, 4 steps) on 16 vCPUs.", "VASP, rVV10 single point with band energies (2 atoms, 1,764 k-points, bands at 300 k-points): 27 s on 16 vCPUs (AMD EPYC).", "Together these used 1.8 vCPU-hours."]}}